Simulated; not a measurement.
{"formula": "RbLiMoO4", "space_group": "Cc", "property": "surface energy and band edges", "of": {"face": "(1 1 -1)", "terminations": ["half a plane of Rb, with Li at 0.98 Å beneath it as cut", "half a plane of Rb, with Rb at 0.29 Å and 2 O at 0.80 Å beneath it as cut"]}, "method": {"name": "r²SCAN on a slab", "program": "dft"}, "notes": ["Those differ slightly, which adds to the error of any difference between the runs, and can by itself fail a check.", "The cut leaves half of one plane on each side, and a face that ends in a whole plane can have very different values.", "The cut breaks 12.6 Rb–O (2.92 to 3.28 Å) and 3.6 Li–O (1.90 to 1.93 Å) bonds per nm², for the two new faces together.", "The slab's two sides differ, so its energy and stress are their means, and any pair of numbers is in the order of the terminations.", "The slab is bare and stoichiometric. A learned potential (PET-OMat) chose its cut and starting positions, from which r²SCAN relaxed it, with its middle held.", "The remaining notes are on the crystal's structure and ground state.", "In a wide-gap oxide of Ti, V, Nb, Ta, Mo or W, the gap in r²SCAN is typically 0 to 15% below the measured edge of absorption, by our tests."], "caution": "Some of these results are doubtful; see the notes after them.", "values": {"mean_surface_energy_J_per_m2": null, "ionisation_energy_eV": null, "electron_affinity_eV": null}, "structure": {"cell": {"a": 9.717, "b": 5.668, "c": 10.034, "beta": 111.07}, "sites": [["Rb", "4a", 0, 0.2187, 0], ["Li", "4a", 0.1194, 0.2407, 0.3708], ["Mo", "4a", 0.2444, 0.2499, 0.7468], ["O", "4a", 0.1152, 0.0594, 0.7783], ["O", "4a", 0.2022, 0.4546, 0.2739], ["O", "4a", 0.236, 0.2118, 0.5693], ["O", "4a", 0.4243, 0.1851, 0.8661]], "relaxed_in": "r²SCAN", "starting_structure": "a calculated one from the Materials Project", "slab": {"atoms": 140, "thickness_A": 23.3, "surface_cell": {"a": 9.86, "b": 11.25, "gamma": 92.0}}}, "ground_state": {"method": "r²SCAN", "program": "dft", "energy_above_hull_meV_per_atom": 0, "magnetic_order": "none"}, "notes_on_the_results": {"notes": ["More than 3.5 Å below the face, neighbouring atoms move 0.7 Å against each other as the slab relaxes, so it may no longer be a piece of this crystal. So its figures are unreliable, and none is given as a value."], "on_the_method": {"known_error": "None applies, since it gives no value."}}, "run_times": {"this_property": ["The learned potential PET-OMat, first guess at the structure, which DFT may not use (14 atoms): 12 s on 4 vCPUs (AMD EPYC).", "The learned potential PET-OMat, screening and relaxations of candidate slabs, 5 runs (at most 128 atoms): from 98 s (1 face) to 15 min (15 faces) on 16 vCPUs (AMD EPYC), summing to 26 min.", "r²SCAN single point, 18 runs: from 9 s (28 atoms, 24 k-points) to 11 min (140 atoms, 30 k-points, cell with vacuum) on 16 vCPUs (AMD EPYC), summing to 37 min.", "r²SCAN single point, 3 runs (14 atoms): from 9 s to 17 s (both of those: 48 k-points) on 4 vCPUs, summing to 38 s.", "r²SCAN single point (14 atoms, 81 k-points): 37 s on 4 vCPUs (Intel Xeon Platinum 8175M).", "r²SCAN single point (56 atoms, 9 k-points, cell with vacuum): 4 s on one H100 GPU.", "r²SCAN single point, 2 runs: 17 s (28 atoms, 36 k-points) and 43 s (84 atoms, 6 k-points, cell with vacuum) on 16 vCPUs.", "r²SCAN relaxation in a fixed cell (56 atoms, 4 k-points, cell with vacuum, 6 steps): 2.2 min on 4 vCPUs (Intel Xeon Platinum 8259CL).", "r²SCAN relaxation in a fixed cell (84 atoms, 4 k-points, cell with vacuum, 5 steps): 42 s on 16 vCPUs (AMD EPYC).", "r²SCAN relaxation in a fixed cell, 2 runs (4 k-points, cell with vacuum): 50 s (84 atoms, 6 steps) and 2.4 min (140 atoms, 7 steps) on 16 vCPUs (AMD EPYC).", "r²SCAN single point with band energies, 2 runs (bands at 14 k-points, cell with vacuum): 1.8 min (84 atoms, 9 k-points) and 4.7 min (140 atoms, 6 k-points) on 16 vCPUs (AMD EPYC).", "r²SCAN single point with band energies, 2 runs (14 atoms, bands at 1 k-point): 10 s (24 k-points) and 10 s (30 k-points) on 4 vCPUs (Intel Xeon).", "HSE06 single point with band energies (14 atoms, 24 k-points, bands at 2 k-points): 16 s on 16 vCPUs (AMD EPYC).", "HSE06 single point (56 atoms, 4 k-points, cell with vacuum): 75 s on 16 vCPUs (AMD EPYC).", "r²SCAN single point, 4 runs (cell with vacuum): from 77 s (70 atoms, 8 k-points) to 12 min (70 atoms, 60 k-points) on 16 vCPUs (AMD EPYC), summing to 21 min.", "Together these used 26 vCPU-hours and 4 s of an H100.", "These runs were for 7 cuts of its faces together."]}}